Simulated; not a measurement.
{"formula": "FePt6Au", "space_group": "P4/mmm", "property": "Bader charges", "method": {"name": "r²SCAN, with Bader's analysis of the density", "program": "our DFT code", "known_error": "In our tests on over 100 crystals, our DFT code's and VASP's mean charges of an element differed by 0.01 e in the median, and by about 0.3 e at most, in perchlorates, where our DFT code's match a calculation with all the electrons."}, "notes": ["Sites are numbered by element in the order of the structure's list, and are given only where an element's atoms differ by 0.05 e or more.", "A Bader charge is not an oxidation state: in a salt it's usually smaller, and in an alloy it also counts how the atoms share the space.", "Our own script averages the atoms' charges, and gives any maximum of the density on a bond between two like atoms of a non-metal or metalloid to those atoms.", "Electrons between the atoms, as in an electride, count as an atom's unless the density has a maximum there.", "The values leave out spin–orbit coupling.", "The remaining notes are on the crystal's structure and ground state.", "r²SCAN puts the magnetic metals Cr, Fe and Co too low in energy beside many of their compounds, so one that has been made can seem unstable, most of all where that element is among its competing phases.", "r²SCAN can give a metal moments that are too large, or that the real one lacks, and can choose the wrong order."], "structure": {"cell": {"a": 3.932, "c": 7.881}, "sites": [["Fe", "1a", 0, 0, 0], ["Pt", "1c", 0.5, 0.5, 0], ["Pt", "1d", 0.5, 0.5, 0.5], ["Pt", "4i", 0, 0.5, 0.2375], ["Au", "1b", 0, 0, 0.5]], "relaxed_in": "r²SCAN", "starting_structure": "a calculated one from the Alexandria database"}, "values": {"mean_charges_e": {"Fe": 1.07, "Pt": -0.18, "Au": 0.03}, "charges_of_unlike_sites_e": {"Pt1": -0.24, "Pt2": -0.08, "Pt3": -0.2}, "mean_basin_volumes_Å3": {"Fe": 9.3, "Pt": 16.1, "Au": 15.7}}, "ground_state": {"method": "r²SCAN", "program": "our DFT code", "energy_above_hull_meV_per_atom": 32, "magnetic_order": "ferromagnetic"}, "run_times": {"this_property": ["Our DFT code, r²SCAN single point with Bader charges (8 atoms, 810 k-points, spin-polarised): 95 s on 4 vCPUs (AMD EPYC)."]}}